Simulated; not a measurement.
{"formula": "W3CrB2", "space_group": "Fmm2", "property": "plasma frequency and Fermi velocity", "method": {"name": "r²SCAN", "program": "The DFT code and BoltzTraP2 26.3.1", "known_error": "In our tests on 28 metals, its plasma frequencies missed the measured ones by 13% in the median and were mostly too high, most of all in the magnets Fe and FeSn, at 1.7 and 2.6 times the measured."}, "notes": ["BoltzTraP2 interpolated the bands from 1166 irreducible k-points. The sums over the Fermi surface are at 300 K, without spin–orbit coupling. The plasma frequency is Drude's, unscreened. All electrons are taken to have one mean free path λ, which isn't calculated. Correlations that make electrons heavier are left out.", "These are the figures of the magnetic order that is given, and can change much with that order.", "The remaining notes are on the crystal's structure and ground state.", "r²SCAN puts the magnetic metals Cr, Fe and Co too low in energy beside many of their compounds, so one that has been made can seem unstable, most of all where that element is among its competing phases.", "A non-collinear magnetic order, of which none was calculated, may be lower.", "r²SCAN can give a metal moments that are too large, or that the real one lacks, and can choose the wrong order."], "caution": "The crystal's structure or ground state is in some doubt; see the notes after the results.", "values": {"plasma_frequency_eV": 3.99, "rms_fermi_velocity_1e5_m_per_s": 3.29, "resistivity_times_mean_free_path_1e-16_ohm_m2": 11.6, "lowest_plasma_frequency_eV": 3.62, "highest_plasma_frequency_eV": 4.49, "resistivity_times_mean_free_path_along_best_axis_1e-16_ohm_m2": 8.64, "resistivity_times_mean_free_path_along_worst_axis_1e-16_ohm_m2": 14.6, "spin_polarisation_of_current_percent": -2}, "structure": {"cell": {"a": 4.648, "b": 7.821, "c": 7.729}, "sites": [["W", "4a", 0, 0, 0], ["W", "8c", 0, 0.168, 0.3314], ["Cr", "4a", 0, 0, 0.6571], ["B", "8b", 0.25, 0.25, 0.0826]], "relaxed_in": "r²SCAN", "starting_structure": "a calculated one from the Open Quantum Materials Database"}, "ground_state": {"method": "r²SCAN", "program": "dft", "energy_above_hull_meV_per_atom": 78, "magnetic_order": "ferromagnetic", "kind_of_order_is_decided_in_this_method": false}, "notes_on_the_results": {"notes": ["The plasma frequency is 4.49 eV along a, 3.82 along b and 3.62 along c, with a root mean square of 3.99.", "The resistivity times λ is 8.64 × 10⁻¹⁶ Ω m² along a, 13.3 along b and 14.6 along c, with a harmonic mean of 11.6.", "The mean plasma frequency is 2.79 eV for the majority spin and 2.86 eV for the minority spin, which add in squares. In these sums the two spins have 0.49 and 0.18 states per eV and atom, with root-mean-square velocities of 2.68 and 4.55 × 10⁵ m/s. With one relaxation time, the current's spin polarisation is 2%, in favour of the minority spin.", "The remaining notes are on the crystal's structure and ground state.", "The magnetic order is undecided, since the lowest states are too close to rank with confidence."]}, "run_times": {"this_property": ["r²SCAN single point with band energies, 5 runs (6 atoms, 1,536 k-points, spin-polarised): from 23 s (bands at 171 k-points) to 70 s (bands at 1,166 k-points) on 16 vCPUs (Intel Xeon), summing to 3.6 min.", "BoltzTraP2, band interpolation and Boltzmann transport, 3 runs (6 atoms): from 10 s (9 bands, 171 irreducible k-points) to 12 s (10 bands, 1,166 irreducible k-points) on 4 vCPUs (AMD EPYC), summing to 33 s.", "Together these used 60 vCPU-minutes."]}}